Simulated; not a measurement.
{"formula": "Nb2WCr", "space_group": "P4/mmm", "property": "optical response and colour of a metal", "method": {"name": "r²SCAN", "program": "dft", "known_error": "In our tests on 21 metals, its reflectance near 633 nm missed the measured one by 4 percentage points in the median, but by 19 to 28 in copper, TiN and AuAl₂, and in an earlier test by 38 in VN."}, "notes": ["The spectrum is that of independent particles, without local fields or spin–orbit coupling. The free electrons' damping isn't calculated, but taken as 0.1 eV. The transitions between bands are smeared by 0.1 eV, and their lifetimes, which would smooth peaks and dips, are left out.", "A reflectance is a flat surface's at normal incidence, and the colour is that of its mirror reflection in daylight. They and ε are means over polarisations. The film is free-standing and has that mean ε, and the sunlight is AM1.5G. The sphere is far smaller than the wavelength, and a value for a range is a mean over photon energy.", "These are the figures of the magnetic order that is given, and can change much with that order. The plasma energy and colour can be far off if the moments are false.", "The lowest plasmon is taken as the first energy at which ε₁ rises through zero with an ε₂ under 2, or under 5 if that zero is sharp. The strongest peak of energy loss can lie far higher. Over 8 eV ε₁ often grazes zero, so the plasmon can be many eV wide, and another zero could have counted. Its energy hasn't been tested against measurement.", "The remaining notes are on the crystal's structure and ground state.", "r²SCAN puts the magnetic metals Cr, Fe and Co too low in energy beside many of their compounds, so one that has been made can seem unstable, most of all where that element is among its competing phases.", "r²SCAN can give a metal moments that are too large, or that the real one lacks, and can choose the wrong order."], "values": {"unscreened_plasma_energy_of_free_electrons_eV": 6.23, "least_unscreened_plasma_energy_over_polarisations_eV": 4.95, "polarisation_of_plasmon_and_onset": "across c", "lowest_plasmon_eV": 22.41, "interband_onset_eV": null, "reflectance_percent": {"450 nm": 58, "550 nm": 57, "633 nm": 57, "650 nm": 57}, "permittivity_at_633_nm": {"ε1": 2.1, "ε2": 27}, "interband_ε2": {"0.5 eV": 66, "0.75 eV": 53, "1 eV": 38, "1.25 eV": 29, "1.5 eV": 26, "2 eV": 26, "3 eV": 23, "5 eV": 16}, "colour_CIELAB": {"L*": 80, "a*": 0, "b*": -1, "C*": 1}, "sunlight_absorbed_by_an_opaque_piece_percent": 35, "daylight_through_a_10_nm_film_percent": 16, "width_of_hyperbolic_range_eV": 0.0, "absorption_of_a_small_sphere_in_water_um2_per_um3": {"400 to 700 nm": 10, "700 to 1350 nm": 4.5}, "mean_interband_ε2_from_800_to_2500_nm": 40}, "structure": {"cell": {"a": 3.17, "c": 6.347}, "sites": [["Nb", "2g", 0, 0, 0.2566], ["W", "1c", 0.5, 0.5, 0], ["Cr", "1d", 0.5, 0.5, 0.5]], "relaxed_in": "r²SCAN", "starting_structure": "a calculated one from the Alexandria database"}, "ground_state": {"method": "r²SCAN", "program": "dft", "energy_above_hull_meV_per_atom": 124, "magnetic_order": "antiferromagnetic"}, "notes_on_the_results": {"notes": ["The free electrons' plasma energy is 6.23 eV (6.8 across c and 4.9 along c). The plasmon is given for light polarised across c, where the crystal conducts best. That polarisation's ε₁ first rises through zero at 1.58 eV, but with an ε₂ of 26 that is too damped to count as a plasmon. The lowest zero that is sharp, or has little loss, is the plasmon at 22.41 eV.", "For light polarised across c, the ε₂ of the transitions between bands is already over 1 at 0.3 eV, the lowest energy that is looked at, so no onset is given. A clear window, in which it stays under 1 just above the plasmon, is looked for only where the plasmon lies under 5 eV.", "The absorption of a small sphere of it in water has no strong, clear peak between 0.5 and 5 eV, but rises to 32 μm² per μm³ by 5 eV. The sphere's plasmon needs ε₁ near −3.5 and a small ε₂.", "From 4.03 eV to 4.41 eV, ε₁ is negative for one polarisation and positive for another, and that is the widest of several such stretches. But to count as hyperbolic it has to be larger in size than ε₂ in both, and no such range is 0.05 eV wide. Within that stretch it comes nearest at 4.09 eV, where ε is −0.84 + 17i across c and 0.87 + 16i along c."]}, "run_times": {"this_property": ["r²SCAN single point with independent-particle optics (8 atoms, 1,734 k-points, 867-point k-mesh for the optics, 135 bands, k·p interpolation between the k-points, spin-polarised): 66 s on 16 vCPUs (AMD EPYC)."]}}